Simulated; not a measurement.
{"formula": "Li2Sn(OH)6", "space_group": "P2_1/c", "property": "Seebeck coefficient against doping and temperature", "of": {"carriers": "electrons"}, "method": {"name": "Boltzmann equation at a constant relaxation time, on HSE06's bands with spin–orbit coupling, as our own script fitted them to its levels and r²SCAN's", "program": "The DFT code and BoltzTraP2 26.3.1", "known_error": "In our only tests with gaps over 1 eV in r²SCAN, on three oxides and TiCoSb, whose gaps reach 2.2 eV, it fell short of all 14 measured coefficients, typically by a third. Our checks add no k-points between the lines that a note describes, so a value can occasionally be off by several times what they show, above all where many bands cross near an edge, as in a supercell."}, "notes": ["Each mass is that of one parabolic band with as many electrons and the same conductivity or Seebeck coefficient.", "The values without an axis are for grains of all orientations side by side. In so low a symmetry the axes are the conductivity's principal ones, which are found anew at each doping and temperature.", "While one sign of carrier conducts, the coefficient depends on how the relaxation time changes with energy, and not on its length. The second set of values has scattering in proportion to the density of states, which in doped crystals missed measurements by more, nearly always falling short, and sometimes had the wrong sign.", "The highest power factor is sought among the dopings of 10¹⁷ to 10²¹ per cm³ that give the coefficient the carriers' own sign, and leave the Fermi level within 0.5 eV of the gap.", "Doping only moves the Fermi level in the static crystal's bands, which is crude at 10²¹ per cm³. Phonon drag and polarons are left out, and whether the crystal can be so doped or so heated isn't calculated.", "The remaining notes are on the crystal's structure and ground state.", "The gap in r²SCAN is typically 20 to 30% too narrow, by our tests."], "caution": "Some of these results are doubtful; see the notes after them.", "structure": {"cell": {"a": 5.147, "b": 5.412, "c": 9.969, "beta": 113.88}, "sites": [["Li", "4e", 0.4434, 0.2438, 0.8447], ["Sn", "2a", 0, 0, 0], ["O", "4e", 0.0884, 0.2409, 0.8649], ["O", "4e", 0.2393, 0.7288, 0.9532], ["O", "4e", 0.387, 0.0911, 0.1645], ["H", "4e", 0.0565, 0.7425, 0.7349], ["H", "4e", 0.1575, 0.5627, 0.9314], ["H", "4e", 0.5003, 0.18, 0.1213]], "relaxed_in": "r²SCAN", "starting_structure": "a measured one from the Crystallography Open Database"}, "values": {"net_doping_per_cm3": [1e+18, 1e+19, 1e+20, 1e+21], "seebeck_coefficient_microvolt_per_K": {"300 K": [-403, -212, -68, null], "600 K": [-493, -298, -124, null], "900 K": [-547, -350, -166, null]}, "seebeck_coefficient_with_scattering_by_density_of_states_microvolt_per_K": {"300 K": [-358, -171, -44, null], "600 K": [-446, -252, -88, null], "900 K": [-498, -302, -123, null]}, "seebeck_coefficient_by_axis_microvolt_per_K": {"best conducting": {"300 K": [-403, -212, -68, null], "600 K": [-493, -298, -124, null], "900 K": [-547, -350, -166, null]}, "second": {"300 K": [-403, -213, -68, null], "600 K": [-494, -298, -124, null], "900 K": [-547, -350, -166, null]}, "third": {"300 K": [-403, -212, -68, null], "600 K": [-493, -298, -124, null], "900 K": [-546, -350, -166, null]}}, "conductivity_over_relaxation_time_1e18_per_ohm_m_s": {"300 K": [0.056, 0.56, 5.4, null], "600 K": [0.055, 0.54, 5.3, null], "900 K": [0.053, 0.53, 5.2, null]}, "conductivity_over_relaxation_time_by_axis_1e18_per_ohm_m_s": {"best conducting": {"300 K": [0.059, 0.59, 5.7, null], "600 K": [0.057, 0.57, 5.6, null], "900 K": [0.056, 0.56, 5.5, null]}, "second": {"300 K": [0.057, 0.57, 5.5, null], "600 K": [0.056, 0.55, 5.4, null], "900 K": [0.054, 0.54, 5.3, null]}, "third": {"300 K": [0.052, 0.52, 5.0, null], "600 K": [0.051, 0.51, 4.9, null], "900 K": [0.05, 0.49, 4.8, null]}}, "fermi_level_above_the_conduction_band_bottom_eV": {"300 K": [-0.05, 0.01, 0.15, null], "600 K": [-0.17, -0.04, 0.14, null], "900 K": [-0.3, -0.12, 0.11, null]}, "conductivity_mass_in_electron_masses": {"300 K": [0.5, 0.51, 0.52, null], "600 K": [0.52, 0.52, 0.53, null], "900 K": [0.53, 0.53, 0.54, null]}, "seebeck_mass_in_electron_masses": {"300 K": [0.49, 0.5, 0.5, null], "600 K": [0.5, 0.5, 0.51, null], "900 K": [0.5, 0.5, 0.51, null]}, "highest_power_factor_over_relaxation_time_1e10_W_per_m_K2_s": {"300 K": 2.9, "600 K": 8.1, "900 K": 15}, "doping_at_that_power_factor_per_cm3": {"300 K": 3e+19, "600 K": 9e+19, "900 K": 2e+20}, "seebeck_coefficient_at_that_power_factor_microvolt_per_K": {"300 K": -130, "600 K": -131, "900 K": -134}, "gap_of_these_bands_eV": 5.92}, "ground_state": {"method": "r²SCAN", "program": "dft", "energy_above_hull_meV_per_atom": 0, "magnetic_order": "none"}, "notes_on_the_results": {"notes": ["The bands are r²SCAN's, corrected by a fit to HSE06's own levels at 38 k-points. Near the edges the fit misses a point that is left out of it by about 5 meV, on average.", "The bands have a gap of 5.92 eV, against a gap of 4.71 eV in r²SCAN with spin–orbit coupling.", "Within 0.3 eV of their bottom, the conduction bands have minima at Γ (one valley).", "The sums count the calculated bands' states within 1.2 eV of the band edges, with BoltzTraP2's limit on the Fermi function's argument (fd._FD_XMAX) set to 60. For the second set, our script finds the mean squared velocity at each energy in bins of 0.005 meV, on up to eight randomly shifted k-meshes.", "BoltzTraP2 interpolated the bands from 723 k-points that symmetry leaves distinct, and misses further points near the edges by about 1 meV. The crystal's lattice planes lie up to 9.1 Å apart, so each k-point near a band edge was put on a line of 16 across the zone, at right angles to those planes. As a check, the sums were repeated with lines of half as many, and with a Fourier series that is smoother from one line to the next, each time with other random shifts. That changes the given tables of Seebeck coefficients and conductivities by 2% or less, with a coefficient's size taken as at least 86 μV/K and at most 500.", "A null Seebeck coefficient at one doping is where the Fermi level would lie over 0.5 eV beyond the gap, which wasn't calculated."]}, "run_times": {"this_property": ["r²SCAN+SOC single point with band energies, 4 runs (30 atoms, 36 k-points): from 9 s (bands at 12 k-points) to 26 s (bands at 56 k-points) on 16 vCPUs (AMD EPYC), summing to 69 s.", "Gaussian-process model of a hybrid's correction to the bands, 3 runs: 1 to 2 s each on 4 vCPUs (AMD EPYC), summing to 5 s.", "HSE06+SOC single point with band energies, 2 runs (30 atoms, 18 k-points, light settings): 89 s (bands at 12 k-points) and 1.7 min (bands at 18 k-points) on 16 vCPUs (AMD EPYC).", "r²SCAN+SOC single point with band energies, 6 runs (30 atoms, 36 k-points): from 39 s (bands at 105 k-points) to 3.0 min (bands at 104 k-points) on 16 vCPUs (Intel Xeon), summing to 8.8 min.", "BoltzTraP2, band interpolation and Boltzmann transport, 3 runs (30 atoms, 16 bands): from 39 s to 44 s (both of those: 723 irreducible k-points) on 4 vCPUs (AMD EPYC), summing to 2.1 min.", "BoltzTraP2, band interpolation and search for valleys (30 atoms, 16 bands, 101 irreducible k-points): 5 s on 4 vCPUs (AMD EPYC).", "Together these used 3.7 vCPU-hours."]}}